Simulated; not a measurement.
{"formula": "C6H8Cl2CuN4", "space_group": "P-1", "property": "effective masses", "method": {"name": "r²SCAN+rVV10 without spin–orbit coupling or phonons, as the bare bands' conductivity masses, averaged over each edge's carriers at 300 K", "program": "The DFT code and BoltzTraP2 26.3.1", "known_error": "We have no test on magnets or on bands as narrow as its electrons', whose masses depend strongly on the functional, and whose real carriers often hop as small polarons."}, "notes": ["A carrier's mass is the harmonic mean over directions.", "The distance to the next band is the least at one k-point, among the states within 0.1 eV of the edge.", "A density-of-states mass is that of one band with both spins which would hold as many carriers.", "The moments are held in their order, which a real crystal may have lost at 300 K. Another order, even of nearly the same energy, can halve or double a heavy mass.", "Values are capped at 50 mₑ. A heavier mass is only rough, and the interpolation's noise can make it far too light.", "Coordinates of k are in the reciprocal axes of the conventional cell.", "The remaining notes are on the crystal's structure and ground state.", "r²SCAN binds monovalent Cu in halides too weakly against divalent Cu and the metal, by 0.3 to 0.5 eV for each Cu atom in our tests against measurement. So it makes the real CuCl, CuBr and CuI unstable, and halides with less Cu too stable.", "Without a U, the gap in r²SCAN+rVV10 of a compound with moments on an open d shell can be several times too narrow.", "r²SCAN+rVV10 can choose the wrong magnetic order, or give one to a crystal that really has none."], "caution": "Some of these results are doubtful; see the notes after them.", "structure": {"cell": {"a": 3.705, "b": 8.806, "c": 13.63, "alpha": 86.62, "beta": 87.07, "gamma": 78.5}, "sites": [["Cu", "2i", -0.0003, 0.4986, 0.2502], ["C", "2i", 0.0313, 0.1672, 0.2009], ["C", "2i", 0.1098, 0.169, 0.5478], ["C", "2i", 0.1202, 0.0723, 0.1211], ["C", "2i", 0.2374, 0.1666, 0.0463], ["C", "2i", 0.2933, 0.1717, 0.6991], ["C", "2i", 0.31, 0.0766, 0.6197], ["N", "2i", 0.0103, 0.6911, 0.4156], ["N", "2i", 0.0905, 0.3096, 0.1765], ["N", "2i", 0.0964, 0.3123, 0.6767], ["N", "2i", 0.2151, 0.3064, 0.0822], ["H", "2i", 0.0393, 0.148, 0.4748], ["H", "2i", 0.0751, 0.8581, 0.7264], ["H", "2i", 0.1021, 0.9519, 0.1186], ["H", "2i", 0.1862, 0.5982, 0.4453], ["H", "2i", 0.294, 0.4024, 0.0502], ["H", "2i", 0.3335, 0.1465, 0.9715], ["H", "2i", 0.4163, 0.1481, 0.7697], ["H", "2i", 0.4476, 0.957, 0.6155], ["Cl", "2i", 0.3597, 0.6167, 0.1333], ["Cl", "2i", 0.3851, 0.6088, 0.6329]], "relaxed_in": "r²SCAN+rVV10", "starting_structure": "a measured one from the Crystallography Open Database"}, "values": {"electron_mass_mₑ": 17, "electron_masses_by_direction_mₑ": {"at 2° from a": 6.7, "at 6° from the normal to the ac plane": 34, "at 3° from the normal to the ab plane": "over 50"}, "electron_density_of_states_mass_mₑ": 7.7, "effective_density_of_conduction_states_at_300_K_per_cm3": 5.4e+20, "conduction_bottom_at": "zone-boundary point k = (0.5, 0.5, 0.5)", "distance_to_the_next_conduction_band_of_its_spin_eV": 0.0, "distance_to_the_conduction_bottom_of_the_other_spin_eV": 2.87, "hole_mass_mₑ": 3.0, "hole_masses_by_direction_mₑ": {"along a": 1.0, "at 3° from c": "over 50", "normal to the ac plane": "over 50"}, "hole_density_of_states_mass_mₑ": 5.0, "effective_density_of_valence_states_at_300_K_per_cm3": 2.8e+20, "valence_top_at": "Γ", "distance_to_the_next_valence_band_of_its_spin_eV": 0.0, "distance_to_the_valence_top_of_the_other_spin_eV": 0.11}, "ground_state": {"method": "r²SCAN+rVV10", "program": "dft", "energy_above_hull_meV_per_atom": 262, "magnetic_order": "ferromagnetic", "kind_of_order_is_decided_in_this_method": false}, "notes_on_the_results": {"notes": ["Electrons, whose edge lies at the zone-boundary point k = (0.5, 0.5, 0.5): 6.73 mₑ at 2° from a, 34.3 at 6° from the normal to the ac plane and 340 at 3° from the normal to the ab plane, with a harmonic mean of 16.6. Their density-of-states mass, that of one band with both spins which would hold as many carriers as all their valleys do, is 7.73 mₑ. At the edge's own wavevector, the next band of its spin lies 0.01 eV higher. Among the states within 0.1 eV of the edge, that vertical distance falls to zero. The other spin's edge lies about 2.87 eV higher.", "Holes, whose edge lies at Γ: 1.00 mₑ along a, 92 at 3° from c and over 1100 normal to the ac plane, with a harmonic mean of 2.97. Their density-of-states mass, that of one band with both spins which would hold as many carriers as all their valleys do, is 5.03 mₑ. At the edge's own wavevector, the next band of its spin lies 0.02 eV lower. Among the states within 0.1 eV of the edge, that vertical distance falls to zero. The other spin's edge lies about 0.11 eV lower.", "HSE06 puts the conduction bottom at zone-boundary point k = (0.5, 0.5, 0), so the electrons' masses may differ from these.", "HSE06 puts the valence top at zone-boundary point k = (0, 0.5, 0), so the holes' masses may differ from these.", "The gap of these bands, 1.40 eV, is well under HSE06's, 3.35, but HSE06 can overstate the gaps of such compounds, so either may be the nearer.", "The remaining notes are on the crystal's structure and ground state.", "The magnetic order is undecided, since the lowest states are too close to rank with confidence.", "The gap depends on the order: in r²SCAN+rVV10 and on the same k-points, another state, with opposed spins and no net moment, has a gap that is 0.17 eV wider."]}, "run_times": {"this_property": ["r²SCAN+rVV10 single point with band energies, 6 runs (42 atoms, 120 k-points, spin-polarised): from 35 s (bands at 1 k-point) to 80 s (bands at 320 k-points) on 16 vCPUs (AMD EPYC), summing to 6.8 min.", "BoltzTraP2, band interpolation and Boltzmann transport (42 atoms, 10 bands, 509 irreducible k-points): 8 s on 4 vCPUs (Intel Xeon).", "Together these used 1.8 vCPU-hours."]}}